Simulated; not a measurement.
{"formula": "KCrF4", "space_group": "Cmcm", "property": "magnetic ground state among collinear orders", "method": {"name": "r²SCAN+U (U = 1 eV on Cr)", "program": "dft", "known_error": "On oxides and halides with a U in our tests, it told rightly whether a magnet has a net moment or is an antiferromagnet in 158 of 184, missed measured ordered moments by 0.3 μB on average, and gave an order to 10 of 11 that really have none. Its competing phases and elements may have used any of our builds. Put on one zero, their energies agreed within 0.13 meV per atom in nine of ten, but about one magnetic run in fifty ended in another state."}, "notes": ["The moments are spins alone, and a site's is that within a sphere whose radius is about 0.4 of its atom's shortest bond.", "In our tests on five chlorides and bromides, the gap in r²SCAN with a U was up to 1.5 eV too narrow. We have tested no fluoride, whose gap may be several eV too narrow."], "caution": "Some of these results are doubtful; see the notes after them.", "structure": {"cell": {"a": 3.867, "b": 12.294, "c": 7.519}, "sites": [["K", "4c", 0, 0.2697, 0.25], ["Cr", "4a", 0, 0, 0], ["F", "4b", 0, 0.5, 0], ["F", "4c", 0, 0.0374, 0.25], ["F", "8f", 0, 0.1496, 0.5494]], "relaxed_in": "r²SCAN+U (U = 1 eV on Cr)", "starting_structure": "a calculated one from the Open Quantum Materials Database"}, "values": {"magnetic_order": "antiferromagnetic", "kind_of_order_is_decided_in_this_method": true, "net_moment_μB_per_formula_unit": 0.0, "site_moments_μB": {"Cr": [2.37, -2.37]}, "list_of_orders": [{"order": "the ground state's order (spins opposed in all of the Cr–Cr pairs at 3.76 Å, all at 3.87 Å and half at 6.44 Å)", "energy_meV_per_magnetic_atom": -20}, {"order": "spins opposed in half of the Cr–Cr pairs at 3.76 Å, all at 3.87 Å and half at 6.44 Å", "energy_meV_per_magnetic_atom": -17.5}, {"order": "spins opposed in none of the Cr–Cr pairs at 3.76 Å, all at 3.87 Å and half at 6.44 Å", "energy_meV_per_magnetic_atom": -14.9}, {"order": "spins opposed in all of the Cr–Cr pairs at 3.76 Å, none at 3.87 Å and none at 6.44 Å", "energy_meV_per_magnetic_atom": -5.7}, {"order": "parallel spins", "energy_meV_per_magnetic_atom": 0}]}, "ground_state": {"method": "r²SCAN+U", "program": "dft", "energy_above_hull_meV_per_atom": 0}, "notes_on_the_results": {"notes": ["By their coarse meshes of k-points, the list's energies can be several meV off.", "Spins are opposed in all of the Cr–Cr pairs at 3.76 Å and in all at 3.87 Å. The spins form alternating (112) layers, 2.6 Å apart. The pairs that F bridges at over 140° are Cr–F–Cr at 3.76 Å (153°) and 3.87 Å (180°), all opposed.", "This is the lowest state found from ten collinear starts. The list's distances and energies, per Cr, are from rougher runs with fewer k-points, on the structure relaxed from parallel spins. With the two compared states relaxed and with the full k-points, this state lies 21 meV per Cr below parallel spins. The list leaves out further states, from −5.7 up."]}}